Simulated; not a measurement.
{"formula": "La2Rh4Sb3As", "space_group": "P-4m2", "property": "plasma frequency and Fermi velocity", "method": {"name": "r²SCAN", "program": "The DFT code and BoltzTraP2 26.3.1", "known_error": "In our tests on 28 metals, its plasma frequencies missed the measured ones by 13% in the median and were mostly too high, most of all in the magnets Fe and FeSn, at 1.7 and 2.6 times the measured."}, "notes": ["BoltzTraP2 interpolated the bands from 366 irreducible k-points. The sums over the Fermi surface are at 300 K, without spin–orbit coupling. The plasma frequency is Drude's, unscreened. All electrons are taken to have one mean free path λ, which isn't calculated. Correlations that make electrons heavier are left out.", "These are the figures of the magnetic order that is given, and can change much with that order.", "The remaining notes are on the crystal's structure and ground state.", "The magnetic orders were compared without spin–orbit coupling, which is strong on Rh, and can change which is lowest."], "caution": "The crystal's structure or ground state is in some doubt; see the notes after the results.", "values": {"plasma_frequency_eV": 3.22, "rms_fermi_velocity_1e5_m_per_s": 3.96, "resistivity_times_mean_free_path_1e-16_ohm_m2": 20.3, "lowest_plasma_frequency_eV": 1.75, "highest_plasma_frequency_eV": 3.74, "resistivity_times_mean_free_path_along_best_axis_1e-16_ohm_m2": 15.5, "resistivity_times_mean_free_path_along_worst_axis_1e-16_ohm_m2": 54.2}, "structure": {"cell": {"a": 4.523, "c": 10.303}, "sites": [["La", "2g", 0, 0.5, 0.2572], ["Rh", "1a", 0, 0, 0], ["Rh", "1b", 0.5, 0.5, 0], ["Rh", "2g", 0, 0.5, 0.6132], ["Sb", "1c", 0.5, 0.5, 0.5], ["Sb", "2g", 0, 0.5, 0.8657], ["As", "1d", 0, 0, 0.5]], "relaxed_in": "r²SCAN", "starting_structure": "a calculated one from the Alexandria database"}, "ground_state": {"method": "r²SCAN", "program": "dft", "energy_above_hull_meV_per_atom": 25, "magnetic_order": "antiferromagnetic", "kind_of_order_is_decided_in_this_method": false}, "notes_on_the_results": {"notes": ["The plasma frequency is 3.74 eV in the ab plane and 1.75 along c, with a root mean square of 3.22. On their own k-mesh, these sums have 0.53 states per eV and atom at the Fermi level.", "The resistivity times λ is 15.5 × 10⁻¹⁶ Ω m² in the ab plane and 54.2 along c, with a harmonic mean of 20.3.", "The remaining notes are on the crystal's structure and ground state.", "The magnetic order is undecided, since the lowest states are too close to rank with confidence. DFT often gives a metal weak moments that the real one lacks, so this one's may not be real."]}, "run_times": {"this_property": ["r²SCAN single point with band energies, 8 runs (20 atoms, 256 k-points, spin-polarised): from 50 s (bands at 33 k-points) to 5.0 min (bands at 320 k-points) on 16 vCPUs (AMD EPYC), summing to 23 min.", "BoltzTraP2, band interpolation and Boltzmann transport, 4 runs (20 atoms): from 6 s (24 bands, 33 irreducible k-points) to 9 s (26 bands, 366 irreducible k-points) on 4 vCPUs (AMD EPYC), summing to 30 s.", "Together these used 6.1 vCPU-hours."]}}